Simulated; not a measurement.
{"formula": "Hf3O", "space_group": "P6_322", "property": "plasma frequency and Fermi velocity", "method": {"name": "r²SCAN", "program": "The DFT code and BoltzTraP2 26.3.1", "known_error": "In our tests on 28 metals, its plasma frequencies missed the measured ones by 13% in the median and were mostly too high, most of all in the magnets Fe and FeSn, at 1.7 and 2.6 times the measured."}, "notes": ["BoltzTraP2 interpolated the bands from 2052 irreducible k-points. The sums over the Fermi surface are at 300 K, without spin–orbit coupling. The plasma frequency is Drude's, unscreened. All electrons are taken to have one mean free path λ, which isn't calculated. Correlations that make electrons heavier are left out."], "caution": "The crystal's structure or ground state is in some doubt; see the notes after the results.", "values": {"plasma_frequency_eV": 2.8, "rms_fermi_velocity_1e5_m_per_s": 2.95, "resistivity_times_mean_free_path_1e-16_ohm_m2": 20.3, "lowest_plasma_frequency_eV": 2.01, "highest_plasma_frequency_eV": 3.93, "resistivity_times_mean_free_path_along_best_axis_1e-16_ohm_m2": 10.3, "resistivity_times_mean_free_path_along_worst_axis_1e-16_ohm_m2": 40.0}, "structure": {"cell": {"a": 5.57, "c": 5.099}, "sites": [["Hf", "6g", 0.3363, 0, 0], ["O", "2c", "1/3", "2/3", 0.25]], "relaxed_in": "r²SCAN", "starting_structure": "a calculated one from the Alexandria database"}, "ground_state": {"method": "r²SCAN", "program": "dft", "energy_above_hull_meV_per_atom": 12, "magnetic_order": "none"}, "notes_on_the_results": {"notes": ["The plasma frequency is 2.01 eV in the ab plane and 3.93 along c, with a root mean square of 2.80. On their own k-mesh, these sums have 0.59 states per eV and atom at the Fermi level.", "The resistivity times λ is 40.0 × 10⁻¹⁶ Ω m² in the ab plane and 10.3 along c, with a harmonic mean of 20.3.", "The remaining notes are on the crystal's structure and ground state.", "Another structure of this formula, one built by analogy with a form of Zr₃O, in space group R-3c, lies 6 meV per atom below the crystal."]}, "run_times": {"this_property": ["r²SCAN single point with band energies, 2 runs (8 atoms, 392 k-points): 22 s (bands at 60 k-points) and 33 s (bands at 133 k-points) on 4 vCPUs (AMD EPYC).", "r²SCAN single point with band energies, 7 runs (8 atoms, 392 k-points): from 18 s (bands at 330 k-points) to 62 s (bands at 2,052 k-points) on 16 vCPUs (AMD EPYC), summing to 3.5 min.", "BoltzTraP2, band interpolation and Boltzmann transport, 5 runs (8 atoms, 6 bands): from 4 s (60 irreducible k-points) to 37 s (2,052 irreducible k-points) on 4 vCPUs (AMD EPYC), summing to 60 s.", "Together these used 64 vCPU-minutes."]}}